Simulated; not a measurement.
{"material": "amorphous SiO₂/largely crystalline HfO₂ with an oxide layer of 50% Ra and 50% Zr, at 10.9×10¹⁴ cations/cm²", "family": "thinner and thicker dipole layers between amorphous silica and largely crystalline hafnia", "design": {"dopant": "Ra", "codopant": "Zr", "share": 50, "cations": 12}, "added_cations_1e14_per_cm2": {"Ra": 5.44, "Zr": 5.44}, "method": "Learned potentials made this structure. NEP89 quenched the two films, and PET-MAD relaxed them, and then, with every mass set to 25 u, melted the middle of the stack at 5000 K, held it at 3200 K for 4.5 ps, cooled it to 1400 K in 9 ps and then to 100 K, and relaxed it. r²SCAN at 500 eV (PAW, Γ point, dipole correction) then relaxed it for up to 12 steps, towards 0.12 eV/Å. Atoms tagged 0 stayed where the potentials put them, and those tagged 2 moved as one body. The undoped stacks' and crystalline oxides' values were calculated beforehand in the DFT code, with the same PAW files. A threshold shift is the vacuum step of a blank, which is the same stack with a layer of HfO₂, less this stack's. The blank's layer has as many cations as this one. What HSE06 adds to the blank is taken from a blank with eight. No cell was tested for whether bonds still join the silica to the hafnia.", "check_against_measurements": "At this dose the method failed its check. With La, Al and Y, mean shifts from the blank were 0.37 V off, where predicting no shift gives 0.29, though the three came out in the measured order. From the stack with no layer, which wasn't the check's zero, they were 0.20 V off. The measured values were interpolated or scaled from other doses, and the other elements and quantities are unchecked at this one. No measured shift was compared for Ra. No measured shift was compared for Zr.", "limits": "There is no silicon channel, gate metal or fixed charge, and the layer was put at the interface by hand. The potentials have no explicit long-range electrostatics. PET-MAD's energies favour large dipoles more than r²SCAN's do, so it probably exaggerates differences between layers. The slab's free faces can set its gap. The melt's height is fixed by an assumed volume for each oxide, which the added thickness mostly repeats.", "note": "This is one small glass. Its step scatters from glass to glass by 0.6 to 1.2 V, depending on the layer, so only the mean of many is a prediction. A state's shares are as the DFT code divides it among the atoms, and another division would give other shares.", "zero_of_the_shifts": "The blank only adds HfO₂ to HfO₂, which should shift nothing, yet its vacuum step lies 0.41 ± 0.05 V from that of the stack with no layer, for an unknown cause. So the zero of these shifts is unsure by about that much, and those from the blank were mostly more negative than the measured ones.", "threshold_shift_of_all_cells_V": {"mean": -0.946, "standard_error": 0.072, "cells": 127, "mean_from_the_stack_with_no_layer": -0.534}, "r2SCAN": {"vacuum_step_hafnia_less_silica_eV": -1.997, "slab_gap_eV": 3.64, "highest_filled_state_shares": {"Si": 0.0, "O": 0.94, "Hf": 0.02, "Ra": 0.03, "Zr": 0.01}, "lowest_empty_state_shares": {"Si": 0.0, "O": 0.38, "Hf": 0.59, "Ra": 0.02, "Zr": 0.0}, "threshold_shift_V": 0.084, "largest_force_left_eV_per_angstrom": 0.11, "dopants": {"Ra": {"effective_coordination_number": 6.23, "oxygen_bond_angstrom": 2.798, "share_of_its_oxygens_on_Si": 0.11, "share_of_its_oxygens_on_Hf": 0.71}, "Zr": {"effective_coordination_number": 4.93, "oxygen_bond_angstrom": 2.056, "share_of_its_oxygens_on_Si": 0.38, "share_of_its_oxygens_on_Hf": 0.29}}, "Si_O_Si_bridges": 43, "oxygens_on_one_Si": 10, "O_O_bonds": 0}, "structure_from_the_learned_potentials": {"cell_angstrom": [10.5, 10.5, 31.0], "elements": "Si O Si O O O O O O Si O O O O Si Si O Si O Si O O O O Si O Si Si O O Si O O Si Si Si O O O Si O Si O O O Si Si Si Si O O O O O O O O O O O Si Si O O Si O O Si O O O O O O O Hf Hf O O Hf O O O Hf O O Hf O Hf O O Hf O Hf O O Hf Hf O O Hf O O Hf O O O O Hf Hf Hf O O O O O Hf O Hf O O O O O O O O Hf Hf O O O Hf Hf Hf O O O O O O Hf Hf O O O O O O Ra Ra O Ra Ra O O O Ra O O Zr Zr O Zr O Zr Ra O O O Zr O Zr O", "tags": "000101000011010100011110011110011111011001010010000110010001110111100011112121111121212121212111112212112121222211122122222112111221221212221222111111111111111111111111111111", "positions_angstrom": [[9.522, 5.212, 6.348], [1.116, 10.161, 7.559], [8.882, 2.516, 6.342], [1.204, 10.168, 12.008], [2.77, 6.05, 5.516], [1.342, 2.891, 15.95], [8.828, 3.955, 5.565], [6.67, 3.954, 8.914], [2.35, 8.626, 5.634], [1.227, 9.735, 5.969], [9.878, 1.147, 16.066], [7.364, 6.107, 11.313], [7.623, 1.512, 6.075], [4.532, 8.278, 10.015], [9.323, 7.994, 6.288], [3.401, 4.445, 9.075], [2.025, 3.406, 5.254], [4.542, 7.228, 8.799], [2.175, 1.933, 7.304], [2.48, 0.311, 11.192], [7.903, 0.336, 10.824], [0.797, 1.922, 9.44], [2.512, 1.917, 11.434], [5.944, 7.46, 7.98], [6.15, 8.318, 6.6], [3.75, 10.033, 11.811], [8.884, 5.641, 11.091], [9.524, 7.957, 9.352], [2.566, 0.126, 9.575], [8.635, 5.38, 7.716], [1.447, 2.0, 5.847], [6.22, 0.425, 12.946], [7.472, 0.037, 15.317], [7.036, 1.288, 11.806], [0.084, 4.173, 12.978], [1.45, 2.857, 10.61], [1.71, 0.561, 5.126], [4.247, 3.107, 9.329], [5.363, 8.184, 12.534], [3.375, 7.465, 6.084], [9.518, 6.581, 5.506], [0.329, 2.011, 15.075], [7.717, 8.217, 6.18], [4.284, 5.755, 9.451], [3.365, 7.484, 7.71], [2.111, 4.739, 6.23], [0.97, 9.829, 13.579], [8.258, 4.146, 8.691], [6.875, 0.624, 7.241], [3.033, 4.495, 7.525], [9.944, 7.774, 7.794], [7.866, 2.273, 12.777], [0.357, 3.263, 11.702], [5.924, 9.937, 6.693], [8.842, 2.826, 7.94], [7.934, 8.367, 9.585], [4.935, 7.755, 5.629], [0.576, 4.932, 6.728], [10.242, 9.147, 5.6], [9.993, 9.502, 9.759], [8.405, 9.946, 9.599], [5.777, 2.668, 9.335], [5.98, 1.523, 8.233], [9.858, 6.76, 10.391], [4.087, 8.462, 11.547], [8.944, 4.344, 10.129], [1.242, 0.849, 14.311], [1.67, 0.915, 8.457], [10.326, 1.927, 5.97], [8.086, 10.448, 8.086], [2.102, 4.228, 10.031], [9.948, 9.463, 14.035], [7.08, 7.004, 19.837], [6.959, 4.34, 19.197], [1.542, 4.776, 25.869], [0.091, 7.154, 17.748], [8.547, 6.221, 24.339], [1.322, 5.091, 13.452], [8.656, 3.7, 21.137], [10.456, 7.223, 21.654], [0.419, 6.007, 16.147], [9.539, 10.157, 19.406], [6.79, 2.385, 23.863], [10.102, 0.078, 21.322], [1.536, 2.332, 25.807], [10.08, 3.136, 14.159], [3.291, 3.628, 25.446], [4.053, 5.275, 19.615], [6.792, 3.635, 25.45], [10.465, 1.851, 20.307], [5.045, 10.026, 25.866], [2.06, 4.966, 20.079], [10.289, 7.628, 23.848], [3.584, 7.742, 21.738], [8.422, 0.944, 22.176], [8.213, 8.924, 21.491], [6.676, 10.466, 21.589], [6.808, 7.401, 21.779], [6.795, 10.355, 24.053], [8.548, 10.033, 25.864], [5.11, 4.127, 18.387], [3.295, 5.099, 24.054], [0.472, 8.896, 16.83], [0.057, 3.131, 21.781], [10.292, 10.354, 24.042], [5.173, 1.101, 22.15], [3.29, 2.378, 23.858], [6.702, 10.186, 19.621], [5.045, 0.969, 24.344], [10.295, 8.882, 25.432], [1.543, 0.966, 24.331], [10.284, 2.382, 23.852], [4.786, 9.299, 15.499], [1.881, 6.535, 22.0], [8.533, 6.327, 22.149], [8.543, 2.34, 25.815], [5.045, 6.217, 24.342], [2.003, 3.568, 21.455], [3.296, 8.88, 25.436], [6.805, 7.633, 23.857], [3.299, 7.626, 23.853], [3.297, 10.351, 24.045], [5.039, 4.778, 25.874], [1.146, 1.081, 22.275], [5.407, 8.883, 21.897], [1.545, 7.585, 25.801], [5.047, 6.331, 22.143], [8.583, 5.374, 19.944], [8.144, 8.795, 19.22], [8.555, 7.589, 25.814], [6.794, 5.106, 24.06], [0.09, 5.237, 20.79], [8.543, 0.973, 24.337], [1.544, 6.212, 24.335], [9.372, 9.69, 15.909], [5.038, 2.335, 25.82], [3.752, 3.696, 16.839], [5.05, 7.586, 25.812], [8.544, 4.783, 25.871], [10.294, 5.1, 24.05], [0.779, 8.972, 21.47], [6.8, 8.883, 25.442], [10.29, 3.629, 25.442], [1.546, 10.026, 25.856], [7.539, 2.95, 16.186], [7.129, 7.489, 14.298], [1.919, 8.659, 14.168], [6.073, 2.138, 10.827], [1.654, 3.74, 18.629], [3.02, 0.934, 20.43], [4.315, 7.697, 17.703], [5.699, 5.419, 16.742], [8.293, 5.43, 15.793], [8.586, 2.149, 18.471], [9.693, 7.405, 19.727], [9.433, 5.333, 18.187], [8.452, 8.339, 17.266], [5.844, 3.617, 21.657], [3.08, 5.917, 15.67], [4.853, 2.408, 19.239], [4.753, 4.574, 15.184], [1.815, 4.674, 16.847], [3.373, 8.568, 20.057], [6.265, 6.292, 12.934], [6.532, 4.631, 14.053], [6.973, 2.058, 14.584], [3.416, 1.029, 16.054], [1.795, 6.403, 18.412], [5.018, 2.507, 14.752], [4.324, 5.804, 13.505], [6.182, 9.296, 14.207], [2.903, 7.455, 11.951], [2.466, 6.695, 13.762], [9.4, 5.226, 12.595]]}, "structure_after_r2SCAN": {"cell_angstrom": [10.5, 10.5, 31.0], "elements": "Si O Si O O O O O O Si O O O O Si Si O Si O Si O O O O Si O Si Si O O Si O O Si Si Si O O O Si O Si O O O Si Si Si Si O O O O O O O O O O O Si Si O O Si O O Si O O O O O O O Hf Hf O O Hf O O O Hf O O Hf O Hf O O Hf O Hf O O Hf Hf O O Hf O O Hf O O O O Hf Hf Hf O O O O O Hf O Hf O O O O O O O O Hf Hf O O O Hf Hf Hf O O O O O O Hf Hf O O O O O O Ra Ra O Ra Ra O O O Ra O O Zr Zr O Zr O Zr Ra O O O Zr O Zr O", "tags": "000101000011010100011110011110011111011001010010000110010001110111100011112121111121212121212111112212112121222211122122222112111221221212221222111111111111111111111111111111", "positions_angstrom": [[9.522, 5.212, 6.348], [1.116, 10.161, 7.559], [8.882, 2.516, 6.342], [1.379, 10.286, 12.048], [2.77, 6.05, 5.516], [1.703, 3.127, 15.943], [8.828, 3.955, 5.565], [6.67, 3.954, 8.914], [2.35, 8.626, 5.634], [1.227, 9.735, 5.969], [10.188, 1.43, 16.171], [7.495, 6.145, 11.276], [7.623, 1.512, 6.075], [4.595, 8.299, 9.99], [9.323, 7.994, 6.288], [3.415, 4.454, 9.068], [2.025, 3.406, 5.254], [4.542, 7.228, 8.799], [2.175, 1.933, 7.304], [2.619, 0.386, 11.16], [8.006, 0.44, 10.794], [0.818, 1.927, 9.452], [2.642, 1.994, 11.362], [5.944, 7.46, 7.98], [6.15, 8.318, 6.6], [3.93, 10.143, 11.717], [9.0, 5.646, 11.066], [9.563, 7.988, 9.357], [2.615, 0.156, 9.544], [8.635, 5.38, 7.716], [1.447, 2.0, 5.847], [6.384, 0.6, 12.949], [7.77, 0.268, 15.266], [7.17, 1.425, 11.784], [0.284, 4.277, 12.972], [1.504, 2.88, 10.593], [1.71, 0.561, 5.126], [4.254, 3.113, 9.313], [5.556, 8.347, 12.511], [3.375, 7.465, 6.084], [9.518, 6.581, 5.506], [0.656, 2.213, 15.132], [7.717, 8.217, 6.18], [4.296, 5.76, 9.444], [3.365, 7.484, 7.71], [2.111, 4.739, 6.23], [1.226, 10.002, 13.643], [8.258, 4.146, 8.691], [6.875, 0.624, 7.241], [3.033, 4.495, 7.525], [9.944, 7.774, 7.794], [8.045, 2.441, 12.673], [0.467, 3.294, 11.729], [5.924, 9.937, 6.693], [8.842, 2.826, 7.94], [7.982, 8.41, 9.63], [4.935, 7.755, 5.629], [0.576, 4.932, 6.728], [10.242, 9.147, 5.6], [10.048, 9.535, 9.734], [8.459, 9.99, 9.602], [5.782, 2.672, 9.334], [5.98, 1.523, 8.233], [9.952, 6.77, 10.338], [4.255, 8.56, 11.545], [8.999, 4.342, 10.107], [1.533, 1.015, 14.377], [1.67, 0.915, 8.457], [10.326, 1.927, 5.97], [8.086, 10.448, 8.086], [2.101, 4.263, 9.992], [10.2, 9.659, 14.093], [7.498, 7.462, 19.883], [7.354, 4.819, 19.183], [1.976, 5.296, 25.902], [0.466, 7.48, 17.706], [8.982, 6.741, 24.372], [1.536, 5.195, 13.406], [9.069, 4.137, 21.129], [10.884, 7.664, 21.654], [0.799, 6.305, 16.117], [9.983, 10.554, 19.406], [7.225, 2.905, 23.896], [10.53, 0.522, 21.311], [1.97, 2.852, 25.84], [10.328, 3.282, 14.207], [3.725, 4.148, 25.478], [4.469, 5.606, 19.637], [7.226, 4.155, 25.483], [10.885, 2.277, 20.297], [5.48, 10.547, 25.899], [2.472, 5.401, 20.07], [10.723, 8.148, 23.881], [4.005, 8.251, 21.742], [8.88, 1.404, 22.21], [8.636, 9.392, 21.526], [7.103, 10.956, 21.617], [7.238, 7.879, 21.808], [7.23, 10.875, 24.086], [8.982, 10.553, 25.897], [5.53, 4.479, 18.382], [3.73, 5.619, 24.087], [0.806, 9.22, 16.815], [0.47, 3.558, 21.76], [10.726, 10.874, 24.075], [5.619, 1.593, 22.206], [3.724, 2.898, 23.891], [7.206, 10.696, 19.656], [5.48, 1.49, 24.377], [10.729, 9.402, 25.465], [1.977, 1.486, 24.364], [10.718, 2.902, 23.885], [5.088, 9.546, 15.526], [2.32, 7.014, 22.032], [8.958, 6.803, 22.204], [8.978, 2.86, 25.848], [5.48, 6.738, 24.375], [2.423, 4.01, 21.462], [3.731, 9.4, 25.469], [7.24, 8.153, 23.89], [3.733, 8.146, 23.886], [3.731, 10.871, 24.078], [5.474, 5.299, 25.907], [1.536, 1.567, 22.312], [5.845, 9.375, 21.908], [1.979, 8.105, 25.834], [5.466, 6.836, 22.185], [8.977, 5.795, 19.929], [8.574, 9.221, 19.258], [8.989, 8.109, 25.847], [7.228, 5.626, 24.093], [0.514, 5.683, 20.818], [8.977, 1.494, 24.37], [1.978, 6.733, 24.368], [9.658, 10.01, 15.946], [5.472, 2.856, 25.852], [4.088, 3.964, 16.913], [5.484, 8.106, 25.845], [8.979, 5.303, 25.904], [10.728, 5.62, 24.083], [1.218, 9.419, 21.475], [7.234, 9.403, 25.475], [10.725, 4.149, 25.474], [1.98, 10.547, 25.889], [7.857, 3.173, 16.154], [7.354, 7.669, 14.247], [2.173, 8.807, 14.181], [6.121, 2.188, 10.822], [2.076, 4.093, 18.7], [3.427, 1.546, 20.463], [4.632, 7.909, 17.638], [6.041, 5.67, 16.692], [8.636, 5.692, 15.751], [8.784, 2.473, 18.54], [10.121, 7.816, 19.734], [9.831, 5.695, 18.195], [8.796, 8.682, 17.319], [6.239, 4.13, 21.704], [3.399, 6.118, 15.678], [5.43, 2.736, 19.192], [5.056, 4.758, 15.195], [2.154, 4.917, 16.868], [3.835, 8.962, 20.02], [6.461, 6.452, 12.925], [6.803, 4.803, 14.042], [7.254, 2.304, 14.564], [3.758, 1.275, 16.278], [2.172, 6.736, 18.389], [5.308, 2.704, 14.827], [4.548, 5.948, 13.513], [6.445, 9.496, 14.204], [3.082, 7.561, 11.994], [2.655, 6.823, 13.808], [9.585, 5.304, 12.56]]}, "run_times": ["melt and quench of 2 cells with the learned potential PET-MAD, 64 runs (174 atoms): 2,303 to 6,166 s each on 4 vCPUs (AMD EPYC, Intel Xeon).", "r²SCAN relaxation, 127 runs (174 atoms): 258 to 2,136 s each on 16 vCPUs (AMD EPYC, Intel Xeon).", "HSE06 single point, 4 runs (174 atoms): 678 to 1,135 s each on 16 vCPUs (AMD EPYC)."]}